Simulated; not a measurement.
{"fragment": "Ir(PF3)", "formula": "IrPF3", "covered_by": "Si*, 26 in the cell, or 16.5 a nm²", "face": "IrSi(011)", "about": "Part of a network of reactions for the thermal atomic layer deposition of IrSi on itself. The slab was cut from the crystal at rev-vdW-DF2's lattice (a = 5.556, b = 3.295, c = 6.265 Å), and is 7.4 Å thick, with its lowest 50% of atoms held and Si outermost. In rev-vdW-DF2 it had the lowest surface energy, by only 1 to 3%, of 38 endings of 9 low-index faces that aren't polar, each in its smallest cell, at chemical potentials midway between those of the film's equilibria with its two neighbouring solids. In rev-vdW-DF2's tests of this slab with Cl, CO and an adatom, a finer k-mesh than the energies' moved an energy of adsorption by up to 0.03 eV (1.6%), and more held layers by 0.07 eV (4.1%), where the percentages are of those energies' mean size.", "method": "Plane-wave PAW DFT in our DFT code. rev-vdW-DF2 made the structures and vibrations, from starts that learned potentials proposed, and r²SCAN+rVV10, optB88-vdW and RPBE are single points on those structures. optB88-vdW is close kin to rev-vdW-DF2, so their agreement shows little. RPBE has no dispersion, so it binds large fragments too weakly, to the slab and to each other. A star marks what is adsorbed. Energies are electronic, with no zero-point energy unless they say so. PET-MAD ran with D3 dispersion. The slab is Ir48Si48, with its lowest 48 atoms held, in a cell of 1.57 nm² by 27.5 Å, with a dipole correction. Its k-mesh is 2×2 shifted for structures and 2×2 shifted for energies, which are extrapolated from a Gaussian smearing of 0.2 eV. Each energy had a search for lower electronic states. rev-vdW-DF2's also tested for a magnet, and the other methods have spin only where it found one. In a bond or a structure the slab's atoms are marked (s) and the layer's (l), and z is from the slab's highest atom under the layer alone. Atoms count as bonded within 1.22 times the sum of their covalent radii plus 0.1 Å, and hollows of different stacking aren't told apart. Wavenumbers are with the slab held still, so by the reduced mass the stretch of a bond to one of its atoms is too low, by up to about half where that atom is much the lighter. The layer is held still too, so the stretch of a heavy atom's bond to one of its light atoms can be several times too low. The layer serves as the surface. Its atoms stay near their places in the lowest arrangement found in which all touch the slab, and none of the slab's moves by over about 1.8 Å. Each energy is taken against that layer alone. Whatever the equation names is added to the whole layer. Whether such a layer would form, or last at a process's temperature, isn't tested here.", "the_layer_alone_in_rev-vdW-DF2": {"copies_by_their_bonds": {"Si to 1 Si": 8, "Si to 1 Ir and 1 Si": 7, "Si to 2 Ir and 1 Si": 5, "Si to 1 Ir and 2 Si": 4, "Si to 2 Ir": 1, "no bond to the slab": 1}, "contacts_of_bonding_length_between_copies": {"Si–Si": 40}}, "known_errors": ["Against 9 binding energies of H, O and small molecules on Ru, Rh and Ir, derived from measurements, the mean absolute error was 0.33 eV (29% of the mean size) in rev-vdW-DF2, 0.49 (43%) in r²SCAN+rVV10, 0.33 (29%) in optB88-vdW and 0.29 (25%) in RPBE. In rev-vdW-DF2, all of them were too strong. RPBE's error is mostly that of NH₃ and two alkanes, which it binds too weakly or not at all. In rev-vdW-DF2, 7 differences between them of over 0.2 eV (0.61 on average) were 25% off, and 100% had the right sign. So rev-vdW-DF2 missed our pass mark (0.2 eV and 25%, with differences under 50% off and 85% right in sign). Trends between faces are barely tested. No measured case had a halogen, a precursor or a large ligand, or was on Mo or a compound.", "In all 26 whole reactions that were checked against tabulated enthalpies (of metal halides, carbonyls and RuO₄), all four methods put the way from the gaseous precursor to the film too far uphill, by a mean 1.6 to 1.9 eV a molecule (47% to 57% of the mean size). Their spread doesn't show this error, and how it's shared among the steps is unknown.", "That check is of clean faces. Among spectators only two values were checked, water's binding among O on Ru and CO's barrier to burning among O on Rh (with 0.44 of a layer, against the measured 0.5), and the mean absolute error was 0.18 eV (20% of the mean size) in rev-vdW-DF2, 0.33 (37%) in r²SCAN+rVV10, 0.18 (21%) in optB88-vdW and 0.27 (30%) in RPBE. These are too few for a pass.", "A lower arrangement may exist. A fragment that is no step's reactant has seldom had such a start.", "Of 161 random states and tops on covered faces, a search twice as long from another seed found one lower by over 0.1 eV for 29 (18%), by 1.12 eV at most, and only a higher one for 25. It found one for 1 of the 2 that had none.", "In 14 random cases with no spin in the narrower cells, VASP's r²SCAN+rVV10 gave the saddles' heights over their two ends within 0.008 eV of this program's on average (1.0% of their mean size), and 0.04 eV at worst."], "search": "The learned potential PET-MAD relaxed 112 starts, and then 96 changes to the lowest. Another learned potential relaxed the lowest again, with more starts. DFT relaxed 4 of the proposed structures.", "reaction": "Ir(solid) + 3 HF(g) + PH3(g) → Ir(PF3)* + 3 H2(g)", "its_energy_eV": {"covered": {"rev-vdW-DF2": -3.72, "r²SCAN+rVV10": -3.92, "optB88-vdW": -4.04, "RPBE": -3.02, "range": "1.02 eV, 28% of their mean size (0.32 eV without RPBE)", "signs": "agree"}, "clean": {"rev-vdW-DF2": -2.41, "r²SCAN+rVV10": -2.76, "optB88-vdW": -2.58, "RPBE": -1.65}}, "rise_from_the_clean_face_eV": {"rev-vdW-DF2": -1.32, "r²SCAN+rVV10": -1.16, "optB88-vdW": -1.46, "RPBE": -1.37, "range": "0.30 eV, 23% of their mean size (0.30 eV without RPBE)", "signs": "agree"}, "in_rev-vdW-DF2": {"bonded": "Ir to 5 Si", "bonded_on_the_clean_face": "Ir to 4 Ir and 2 Si", "bonds_to_the_slab_Å": {"Ir1–Si(l)": [2.33, 2.37, 2.4, 2.42, 2.96]}, "own_bonds_Å": {"Ir1–P3": 2.23, "F2–P3": 1.58, "P3–F4": 1.58, "P3–F5": 1.58}, "bader_charge_e": -1.23, "bader_charges_e": {"Ir1": -1.24, "F2": -0.79, "P3": 2.4, "F4": -0.81, "F5": -0.8}, "work_function_eV": {"the_layer_alone": 4.77, "with_it": 4.86}, "wavenumbers_cm-1": "33 39 49 110 118 134 203 211 229 348 353 487 800 819 830", "structure_Å": "Ir1 0.00 0.00 2.89; F2 0.80 -0.10 6.08; P3 0.64 0.86 4.84; F4 2.03 1.61 4.97; F5 -0.25 1.96 5.55; Si(l) 2.42 0.90 1.44; Si(l) -2.35 0.21 3.33; Si(l) -0.98 -1.13 1.06; Si(l) 1.99 -1.31 2.49; Si(l) 0.19 1.92 1.58"}, "doubts": ["Some of these results are doubtful; see the notes after them."], "notes_on_the_results": {"doubts": ["Ir(PF3)* moves distant atoms of the slab or the layer by up to 0.61 Å, so its energy may include a change of the face itself."]}, "run_times": ["a search for a fragment's layers with the learned potential PET-MAD (132 atoms): 5,184 s on 16 vCPUs (AMD EPYC).", "anneals by molecular dynamics, and relaxations with a learned potential, and not DFT (122 atoms): 131 s on one shared H100.", "relaxations with a learned potential, and not DFT, 2 runs (122 to 127 atoms): 2 to 34 s each on one shared H100.", "rev-vdW-DF2 relaxation of a slab in our DFT code, 9 runs (122 to 127 atoms): 111 to 404 s each on 16 vCPUs (AMD EPYC, Intel Xeon).", "rev-vdW-DF2 single point on a slab in our DFT code, with a search for lower electronic states, 4 runs (122 to 127 atoms): 140 to 364 s each on 16 vCPUs (AMD EPYC, Intel Xeon).", "a search for a fragment's poses with the learned potential PET-MAD (127 atoms): 1,373 s on 16 vCPUs (Intel Xeon).", "r²SCAN+rVV10 single point on a slab in our DFT code, with a search for lower electronic states, 2 runs (122 to 127 atoms): 185 to 224 s each on 16 vCPUs (AMD EPYC).", "optB88-vdW single point on a slab in our DFT code, with a search for lower electronic states, 2 runs (122 to 127 atoms): 60 to 108 s each on 16 vCPUs (AMD EPYC, Intel Xeon).", "RPBE single point on a slab in our DFT code, with a search for lower electronic states, 2 runs (122 to 127 atoms): 52 to 109 s each on 16 vCPUs (AMD EPYC, Intel Xeon).", "rev-vdW-DF2 force constants of an adsorbate by finite differences in our DFT code (127 atoms): 827 s on 16 vCPUs (AMD EPYC)."]}